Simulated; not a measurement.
{"material": "ZrW₂ on AlSb(001)", "family": "metallic compounds on III–V and II–VI semiconductors", "design": {"semiconductor": "AlSb", "face": "(001)", "contact": "ZrW2"}, "name": "ZrW₂ on AlSb(001)", "semiconductor": "AlSb", "semiconductor_face": "(001)", "contact": "ZrW2", "contact_structure": "relaxed from COD 1540828", "contact_space_group": "Fd-3m", "spin": "none, so any magnetic order is left out", "terminating_element": null, "segregated_element": null, "method": "Periodic cells of alternating semiconductor and contact, each with two interfaces and its own orientation of the contact, which takes the strain. The learned potential PET-MAD chose each cell's endings and arrangement. Our DFT code then relaxed all but the semiconductor's middle in r²SCAN (PAW, 480 eV). A barrier joins r²SCAN's Fermi level to the bulk's HSE06 band edges through the electrostatic potential in that middle, with spin–orbit coupling in the valence edge. It and the interface energy are means of the cell's two interfaces. The interface energy is against the bulk semiconductor and the strained contact, whose strain energy is the learned potential's, at the chemical potentials given, which are in the middle of any range that is left free, and against the pure element for any added atoms. That with no reservoir has each cell at the potentials that favour it least, of those that the two crystals allow. A relaxation has settled once its forces are under 0.12 eV/Å and the next step promises under 0.03 eV, or once they are under 0.35 eV/Å and two steps have gained under 0.03 eV.", "check_against_measurements": {"summary": "This method failed its comparison with measurements on such contacts. Against 47 published barriers of cleanly laid contacts on III–V crystals, nearly all pure metals and two on an antimony-covered face, it was 0.30 eV off (root mean square), and 0.19 eV too low on average. The difference between two contacts on one crystal was 0.22 eV off, which is worse than the 0.17 eV of predicting none, though the difference between two semiconductors under one metal did beat that. These compounds, the ordered alloys and interface energies are unchecked. So these values are this method's, and aren't known to be a real contact's.", "properties": {}}, "notes": ["every interface is clean and at 0 K; the search lets the outer 3 to 4 Å of each crystal mix, which for a reactive metal can take up most or all of the contact, as that may be only 11 Å thick", "the search is short and can miss the lowest arrangement, and the barriers have no image lowering or band bending", "the k-mesh is shifted to leave out the zone's centre, so states at a band's very edge aren't sampled; a negative barrier means that the Fermi level lies in the band, and its size is rough", "VASP supplied the band edges' small steps from the k-mesh to the true extrema, and the spin–orbit shift"], "caution": "Some of these results are doubtful; see the notes after them.", "electron_barrier_eV": 0.96, "hole_barrier_eV": 0.61, "hse06_band_gap_eV": 1.57, "interface_energy_J_per_m2": 0.7, "interface_energy_with_no_reservoir_J_per_m2": 0.86, "values_are": "means over the cells", "cells_without_a_result": 0, "barrier_standard_error_eV": 0.11, "barrier_standard_error_is": "from the difference between a cell's two interfaces", "chemical_potentials_against_the_elements_eV": {"Al": -0.27, "Sb": -0.27, "Zr": -0.21, "W": -0.1}, "cells": [{"contact_face": "(110)", "contact_strains_percent": [-0.8, -6.5], "area_angstrom2": 114.6, "formula": "Al48Sb54W53Zr32", "electron_barrier_eV": 1.05, "hole_barrier_eV": 0.52, "interface_energy_J_per_m2": 0.7, "k_mesh": [4, 2, 1], "largest_force_eV_per_angstrom": 0.085, "relaxation_settled": true, "thickest_mixed_layer_angstrom": 2.8, "contact_atoms": 85, "contact_atoms_over_3.6_angstrom_from_the_semiconductors": 46, "structure_from_the_learned_potential": {"lattice_angstrom": [[8.74, 0.0, 0.0], [0.0, 13.11, 0.0], [1.369, 4.16, 38.779]], "species": ["W", "W", "W", "W", "W", "W", "Zr", "Zr", "Zr", "Zr", "Zr", "Zr", "W", "W", "W", "W", "W", "W", "Zr", "Zr", "Zr", "Zr", "Zr", "Zr", "W", "W", "W", "W", "W", "W", "Sb", "Sb", "Sb", "Sb", "Sb", "Sb", "Al", "Al", "Al", "Al", "Al", "Zr", "Al", "Sb", "Sb", "Sb", "Sb", "Sb", "Sb", "Al", "Al", "Al", "Al", "Al", "Al", "Sb", "Sb", "Sb", "Sb", "Sb", "Sb", "Al", "Al", "Al", "Al", "Al", "Al", "Sb", "Sb", "Sb", "Sb", "Sb", "Sb", "Al", "Al", "Al", "Al", "Al", "Al", "Sb", "Sb", "Sb", "Sb", "Sb", "Sb", "Al", "Al", "Al", "Al", "Al", "Al", "Sb", "Sb", "Sb", "Sb", "Sb", "Sb", "Al", "Al", "Al", "Al", "Al", "Al", "Sb", "Sb", "Sb", "Sb", "Sb", "Sb", "Al", "Al", "Al", "Al", "Al", "Al", "Sb", "Sb", "Sb", "Sb", "Sb", "Sb", "Al", "Al", "Al", "Al", "Al", "Zr", "Sb", "Sb", "Sb", "Sb", "Sb", "Sb", "W", "W", "W", "W", "W", "Zr", "Zr", "Zr", "Zr", "Zr", "Zr", "Al", "W", "W", "W", "W", "W", "W", "Zr", "Zr", "Zr", "W", "Zr", "W", "W", "W", "Zr", "Zr", "W", "W", "W", "W", "W", "W", "W", "W", "Zr", "Zr", "Zr", "W", "W", "W", "W", "W", "W", "Zr", "Zr", "Zr", "W", "W", "W", "W", "W", "W"], "cartesian_positions_angstrom": [[5.05, 0.261, -17.522], [7.981, 9.014, -17.504], [2.144, 4.627, -17.508], [0.688, 6.823, -17.501], [6.521, 11.194, -17.499], [3.593, 2.447, -17.5], [7.976, 0.837, -17.51], [7.956, 4.061, -17.505], [2.128, 12.802, -17.483], [2.158, 9.575, -17.478], [5.061, 8.441, -17.472], [5.062, 5.194, -17.478], [2.884, 6.826, -16.13], [5.767, 2.444, -16.114], [1.407, 2.442, -16.104], [7.251, 6.832, -16.1], [4.341, 11.183, -16.092], [-0.044, 11.203, -16.078], [0.628, 5.136, -14.906], [6.551, 12.882, -14.886], [3.553, 0.763, -14.869], [0.732, 8.508, -14.847], [6.503, 9.538, -14.843], [3.633, 4.098, -14.789], [7.951, 2.452, -14.677], [6.464, 4.627, -14.652], [0.683, 0.285, -14.64], [2.136, 11.172, -14.634], [5.07, 6.816, -14.646], [3.658, 8.993, -14.57], [2.527, 6.636, -13.319], [5.544, 2.183, -13.204], [7.577, 6.984, -13.197], [4.642, 11.424, -13.188], [1.636, 2.636, -13.168], [8.363, 11.16, -13.127], [7.881, 4.026, -12.48], [1.988, 12.582, -12.39], [2.433, 9.757, -12.344], [5.023, 8.221, -12.237], [5.404, 5.384, -12.163], [8.122, 1.036, -11.92], [3.309, 6.526, -10.732], [6.395, 9.505, -10.126], [2.419, 4.116, -10.129], [6.373, 12.555, -10.056], [6.881, 3.665, -10.05], [1.908, 0.467, -9.99], [2.156, 8.818, -9.907], [8.565, 8.781, -8.581], [4.499, 4.281, -8.545], [4.221, 13.14, -8.558], [0.251, 4.335, -8.521], [8.518, 13.032, -8.456], [4.397, 8.918, -8.432], [4.397, 2.164, -6.946], [4.431, 6.574, -7.046], [4.327, 11.041, -6.888], [-0.003, 2.157, -6.942], [-0.014, 6.56, -7.031], [-0.002, 10.873, -6.926], [6.555, 10.925, -5.408], [6.555, 2.185, -5.408], [6.555, 6.555, -5.408], [2.185, 10.925, -5.408], [2.185, 2.185, -5.408], [2.185, 6.555, -5.408], [6.555, 0.0, -3.863], [6.555, 4.37, -3.863], [6.555, 8.74, -3.863], [2.185, 0.0, -3.863], [2.185, 4.37, -3.863], [2.185, 8.74, -3.863], [0.0, 8.74, -2.318], [0.0, 13.11, -2.318], [0.0, 4.37, -2.318], [4.37, 8.74, -2.318], [4.37, 13.11, -2.318], [4.37, 4.37, -2.318], [0.0, 10.925, -0.772], [0.0, 2.185, -0.772], [0.0, 6.555, -0.772], [4.37, 10.925, -0.772], [4.37, 2.185, -0.772], [4.37, 6.555, -0.772], [2.185, 6.555, 0.772], [2.185, 10.925, 0.772], [2.185, 2.185, 0.772], [6.555, 6.555, 0.772], [6.555, 10.925, 0.772], [6.555, 2.185, 0.772], [2.185, 8.74, 2.318], [2.185, 0.0, 2.318], [2.185, 4.37, 2.318], [6.555, 8.74, 2.318], [6.555, 0.0, 2.318], [6.555, 4.37, 2.318], [4.37, 4.37, 3.863], [4.37, 8.74, 3.863], [4.37, 13.11, 3.863], [0.0, 4.37, 3.863], [0.0, 8.74, 3.863], [0.0, 13.11, 3.863], [4.37, 6.555, 5.408], [4.37, 10.925, 5.408], [4.37, 2.185, 5.408], [0.0, 6.555, 5.408], [0.0, 10.925, 5.408], [0.0, 2.185, 5.408], [6.567, 2.242, 6.994], [6.55, 6.492, 6.979], [6.568, 10.923, 6.983], [2.168, 2.193, 6.913], [2.191, 6.547, 6.936], [2.176, 10.901, 6.906], [2.324, 13.092, 8.367], [2.095, 8.739, 8.463], [2.146, 4.365, 8.474], [6.461, 0.022, 8.505], [6.683, 8.692, 8.508], [6.532, 4.38, 8.656], [0.075, 0.08, 9.718], [4.36, 8.639, 9.849], [4.07, 4.073, 10.342], [0.17, 4.786, 10.296], [0.094, 8.306, 10.29], [4.278, 0.453, 10.465], [1.147, 2.051, 11.394], [3.134, 6.67, 11.401], [4.069, 10.84, 11.428], [0.026, 11.074, 11.449], [6.786, 6.495, 11.498], [6.084, 2.438, 11.51], [0.615, 6.608, 12.657], [2.052, 4.41, 12.815], [3.562, 2.248, 12.822], [7.875, 8.784, 12.893], [6.416, 10.985, 12.975], [1.996, 9.317, 13.037], [7.843, 0.542, 13.064], [2.138, 12.61, 13.046], [5.005, 8.306, 13.055], [7.943, 3.933, 13.078], [4.939, 4.922, 13.105], [4.975, 0.066, 13.255], [2.777, 6.6, 14.264], [1.346, 2.222, 14.274], [7.185, 6.619, 14.326], [8.608, 10.988, 14.333], [4.235, 10.937, 14.366], [5.7, 2.27, 14.386], [0.592, 8.222, 15.668], [0.631, 4.99, 15.666], [3.508, 3.849, 15.7], [4.967, 6.607, 15.708], [6.431, 9.356, 15.73], [0.613, 0.057, 15.714], [2.053, 10.965, 15.717], [7.905, 2.246, 15.717], [3.515, 0.616, 15.744], [6.427, 12.604, 15.763], [3.494, 8.76, 15.732], [6.452, 4.449, 15.75], [5.708, 2.244, 17.139], [8.616, 10.975, 17.119], [2.779, 6.598, 17.092], [1.337, 2.246, 17.094], [4.238, 10.972, 17.136], [7.162, 6.616, 17.112], [4.961, 4.971, 18.499], [7.889, 0.606, 18.507], [2.043, 9.336, 18.496], [3.511, 2.238, 18.503], [6.431, 10.978, 18.509], [0.604, 6.608, 18.486], [2.061, 4.422, 18.486], [4.975, 0.054, 18.516], [7.882, 8.792, 18.496], [7.903, 3.879, 18.497], [2.065, 12.614, 18.506], [4.97, 8.239, 18.505], [1.334, 2.246, 19.891], [4.245, 10.982, 19.892], [7.152, 6.614, 19.878], [5.701, 2.236, 19.892], [8.611, 10.976, 19.891], [2.78, 6.603, 19.883]]}, "structure_relaxed_in_r2scan": {"lattice_angstrom": [[8.74, 0.0, 0.0], [0.0, 13.11, 0.0], [1.361, 4.142, 38.868]], "species": ["W", "W", "W", "W", "W", "W", "Zr", "Zr", "Zr", "Zr", "Zr", "Zr", "W", "W", "W", "W", "W", "W", "Zr", "Zr", "Zr", "Zr", "Zr", "Zr", "W", "W", "W", "W", "W", "W", "Sb", "Sb", "Sb", "Sb", "Sb", "Sb", "Al", "Al", "Al", "Al", "Al", "Zr", "Al", "Sb", "Sb", "Sb", "Sb", "Sb", "Sb", "Al", "Al", "Al", "Al", "Al", "Al", "Sb", "Sb", "Sb", "Sb", "Sb", "Sb", "Al", "Al", "Al", "Al", "Al", "Al", "Sb", "Sb", "Sb", "Sb", "Sb", "Sb", "Al", "Al", "Al", "Al", "Al", "Al", "Sb", "Sb", "Sb", "Sb", "Sb", "Sb", "Al", "Al", "Al", "Al", "Al", "Al", "Sb", "Sb", "Sb", "Sb", "Sb", "Sb", "Al", "Al", "Al", "Al", "Al", "Al", "Sb", "Sb", "Sb", "Sb", "Sb", "Sb", "Al", "Al", "Al", "Al", "Al", "Al", "Sb", "Sb", "Sb", "Sb", "Sb", "Sb", "Al", "Al", "Al", "Al", "Al", "Zr", "Sb", "Sb", "Sb", "Sb", "Sb", "Sb", "W", "W", "W", "W", "W", "Zr", "Zr", "Zr", "Zr", "Zr", "Zr", "Al", "W", "W", "W", "W", "W", "W", "Zr", "Zr", "Zr", "W", "Zr", "W", "W", "W", "Zr", "Zr", "W", "W", "W", "W", "W", "W", "W", "W", "Zr", "Zr", "Zr", "W", "W", "W", "W", "W", "W", "Zr", "Zr", "Zr", "W", "W", "W", "W", "W", "W"], "cartesian_positions_angstrom": [[5.044, 0.27, -17.556], [7.967, 9.021, -17.533], [2.133, 4.642, -17.542], [0.671, 6.832, -17.526], [6.508, 11.199, -17.521], [3.583, 2.458, -17.539], [7.966, 0.847, -17.536], [7.935, 4.077, -17.532], [2.114, 12.824, -17.516], [2.142, 9.583, -17.501], [5.044, 8.459, -17.482], [5.057, 5.203, -17.497], [2.885, 6.84, -16.153], [5.768, 2.459, -16.146], [1.393, 2.457, -16.142], [7.218, 6.845, -16.105], [4.311, 11.183, -16.12], [-0.03, 11.207, -16.112], [0.603, 5.146, -14.946], [6.541, 12.883, -14.934], [3.552, 0.774, -14.912], [0.72, 8.515, -14.895], [6.5, 9.545, -14.862], [3.628, 4.1, -14.847], [7.93, 2.449, -14.691], [6.444, 4.634, -14.629], [0.654, 0.312, -14.61], [2.128, 11.182, -14.641], [5.061, 6.82, -14.626], [3.646, 8.992, -14.535], [2.485, 6.615, -13.34], [5.54, 2.128, -13.208], [7.594, 7.056, -13.148], [4.65, 11.431, -13.222], [1.633, 2.692, -13.2], [8.338, 11.182, -13.134], [7.889, 4.052, -12.498], [2.011, 12.605, -12.418], [2.359, 9.73, -12.366], [4.984, 8.286, -12.238], [5.419, 5.402, -12.173], [8.167, 1.003, -11.952], [3.276, 6.475, -10.768], [6.397, 9.513, -10.114], [2.426, 4.071, -10.1], [6.411, 12.548, -10.052], [6.849, 3.683, -10.065], [1.914, 0.456, -9.99], [2.18, 8.79, -9.915], [8.58, 8.773, -8.578], [4.524, 4.273, -8.541], [4.23, 13.11, -8.565], [0.231, 4.349, -8.54], [8.546, 13.036, -8.441], [4.406, 8.897, -8.416], [4.397, 2.145, -6.947], [4.432, 6.555, -7.027], [4.329, 11.025, -6.884], [-0.007, 2.17, -6.944], [-0.019, 6.561, -7.022], [-0.003, 10.868, -6.924], [6.555, 10.925, -5.408], [6.555, 2.185, -5.408], [6.555, 6.555, -5.408], [2.185, 10.925, -5.408], [2.185, 2.185, -5.408], [2.185, 6.555, -5.408], [6.555, 0.0, -3.863], [6.555, 4.37, -3.863], [6.555, 8.74, -3.863], [2.185, 0.0, -3.863], [2.185, 4.37, -3.863], [2.185, 8.74, -3.863], [0.0, 8.74, -2.318], [0.0, 13.11, -2.318], [0.0, 4.37, -2.318], [4.37, 8.74, -2.318], [4.37, 13.11, -2.318], [4.37, 4.37, -2.318], [0.0, 10.925, -0.772], [0.0, 2.185, -0.772], [0.0, 6.555, -0.772], [4.37, 10.925, -0.772], [4.37, 2.185, -0.772], [4.37, 6.555, -0.772], [2.185, 6.555, 0.772], [2.185, 10.925, 0.772], [2.185, 2.185, 0.772], [6.555, 6.555, 0.772], [6.555, 10.925, 0.772], [6.555, 2.185, 0.772], [2.185, 8.74, 2.318], [2.185, 0.0, 2.318], [2.185, 4.37, 2.318], [6.555, 8.74, 2.318], [6.555, 0.0, 2.318], [6.555, 4.37, 2.318], [4.37, 4.37, 3.863], [4.37, 8.74, 3.863], [4.37, 13.11, 3.863], [0.0, 4.37, 3.863], [0.0, 8.74, 3.863], [0.0, 13.11, 3.863], [4.37, 6.555, 5.408], [4.37, 10.925, 5.408], [4.37, 2.185, 5.408], [0.0, 6.555, 5.408], [0.0, 10.925, 5.408], [0.0, 2.185, 5.408], [6.567, 2.26, 7.0], [6.553, 6.496, 6.985], [6.578, 10.915, 6.983], [2.168, 2.204, 6.91], [2.198, 6.572, 6.934], [2.181, 10.911, 6.908], [2.349, 13.109, 8.381], [2.152, 8.759, 8.483], [2.132, 4.376, 8.472], [6.499, 0.02, 8.505], [6.746, 8.694, 8.538], [6.537, 4.391, 8.69], [0.102, 0.064, 9.75], [4.434, 8.614, 9.89], [4.044, 4.063, 10.334], [0.218, 4.908, 10.318], [0.178, 8.239, 10.316], [4.328, 0.424, 10.477], [1.138, 2.062, 11.399], [3.106, 6.65, 11.37], [4.047, 10.842, 11.428], [-0.057, 11.062, 11.434], [6.698, 6.535, 11.501], [6.08, 2.443, 11.526], [0.582, 6.598, 12.587], [2.031, 4.411, 12.838], [3.539, 2.223, 12.817], [7.827, 8.764, 12.905], [6.377, 10.982, 13.012], [1.985, 9.305, 13.034], [7.836, 0.541, 13.085], [2.09, 12.61, 13.059], [4.948, 8.31, 13.071], [7.906, 3.936, 13.099], [4.91, 4.912, 13.116], [4.962, 0.062, 13.25], [2.725, 6.601, 14.256], [1.343, 2.219, 14.294], [7.168, 6.608, 14.329], [8.572, 10.983, 14.339], [4.17, 10.934, 14.364], [5.697, 2.272, 14.39], [0.555, 8.232, 15.689], [0.614, 4.976, 15.679], [3.472, 3.848, 15.709], [4.94, 6.61, 15.722], [6.412, 9.361, 15.737], [0.587, 0.051, 15.736], [2.025, 10.965, 15.739], [7.88, 2.238, 15.737], [3.49, 0.619, 15.766], [6.401, 12.59, 15.78], [3.473, 8.763, 15.739], [6.418, 4.445, 15.76], [5.689, 2.245, 17.156], [8.593, 10.971, 17.146], [2.757, 6.594, 17.112], [1.31, 2.239, 17.129], [4.205, 10.968, 17.164], [7.135, 6.611, 17.131], [4.946, 4.968, 18.53], [7.872, 0.6, 18.552], [2.028, 9.333, 18.536], [3.493, 2.234, 18.536], [6.407, 10.974, 18.544], [0.582, 6.608, 18.518], [2.04, 4.422, 18.523], [4.951, 0.051, 18.547], [7.856, 8.785, 18.533], [7.873, 3.873, 18.528], [2.032, 12.612, 18.551], [4.94, 8.241, 18.541], [1.315, 2.238, 19.939], [4.224, 10.974, 19.943], [7.131, 6.606, 19.925], [5.68, 2.23, 19.942], [8.585, 10.972, 19.944], [2.758, 6.599, 19.932]]}}, {"contact_face": "(111)", "contact_strains_percent": [-2.8, -6.5], "area_angstrom2": 114.6, "formula": "Al48Sb46W59Zr35", "electron_barrier_eV": 0.88, "hole_barrier_eV": 0.69, "interface_energy_J_per_m2": 0.7, "rough_electron_barriers_at_the_semiconductors_upper_and_lower_faces_from_the_field_in_its_middle_eV": [0.65, 1.1], "depth_of_the_deepest_atom_whose_bonding_differs_from_the_bulks_angstrom": 6.2, "k_mesh": [4, 2, 1], "largest_force_eV_per_angstrom": 0.095, "relaxation_settled": true, "thickest_mixed_layer_angstrom": 2.3, "contact_atoms": 94, "contact_atoms_over_3.6_angstrom_from_the_semiconductors": 54, "structure_from_the_learned_potential": {"lattice_angstrom": [[-8.74, 0.0, 0.0], [-4.37, -13.11, 0.0], [-2.511, -4.722, 37.113]], "species": ["W", "W", "W", "W", "W", "W", "W", "W", "W", "W", "W", "W", "W", "W", "W", "Zr", "Zr", "Zr", "Zr", "Zr", "Al", "W", "W", "W", "W", "Al", "Zr", "Zr", "Zr", "Zr", "Al", "Al", "Al", "Sb", "Sb", "Sb", "Al", "Sb", "Sb", "Sb", "Al", "Al", "Al", "Al", "Al", "Al", "Sb", "Sb", "Sb", "Sb", "Sb", "Sb", "Al", "Al", "Al", "Al", "Al", "Al", "Sb", "Sb", "Sb", "Sb", "Sb", "Sb", "Al", "Al", "Al", "Al", "Al", "Al", "Sb", "Sb", "Sb", "Sb", "Sb", "Sb", "Al", "Al", "Al", "Al", "Al", "Al", "Sb", "Sb", "Sb", "Sb", "Sb", "Sb", "Al", "Al", "Al", "Al", "Al", "Al", "Sb", "Sb", "Sb", "Sb", "Sb", "Sb", "Al", "Al", "Al", "Al", "Al", "Al", "Sb", "Sb", "Sb", "Sb", "Zr", "Sb", "Sb", "Sb", "Sb", "Sb", "Al", "Al", "Al", "Al", "Sb", "Al", "Al", "Zr", "Zr", "Zr", "Zr", "Zr", "W", "W", "W", "W", "W", "W", "W", "W", "W", "W", "W", "W", "W", "W", "W", "Zr", "Zr", "Zr", "Zr", "Zr", "W", "W", "W", "W", "W", "Zr", "Zr", "Zr", "Zr", "Zr", "W", "W", "W", "W", "W", "W", "W", "W", "W", "W", "W", "W", "W", "W", "W", "Zr", "Zr", "Zr", "Zr", "Zr", "W", "W", "W", "W", "W", "Zr", "Zr", "Zr", "Zr", "Zr"], "cartesian_positions_angstrom": [[-3.575, -4.578, -14.968], [-3.576, -7.231, -14.952], [-5.788, -5.909, -14.929], [-7.962, -4.598, -14.834], [-1.395, -3.265, -14.819], [-7.963, -1.965, -14.797], [-3.586, -9.834, -14.79], [-7.96, -7.22, -14.808], [-10.139, -8.529, -14.795], [-12.329, -12.435, -14.762], [-3.58, -1.952, -14.783], [-5.778, -0.651, -14.759], [-7.967, -12.455, -14.74], [-7.968, -9.84, -14.749], [-5.786, -11.134, -14.724], [-10.154, -5.902, -13.272], [-5.755, -3.323, -13.241], [-5.766, -8.492, -13.155], [-10.166, -11.134, -13.078], [-1.39, -0.631, -13.067], [-4.26, -5.902, -12.762], [-2.99, -3.453, -12.565], [-2.931, -8.332, -12.509], [-7.285, -0.624, -12.486], [-7.002, -5.905, -12.496], [-7.309, -11.175, -12.448], [-8.724, -3.356, -12.074], [-4.322, -11.09, -11.962], [-8.732, -8.434, -11.973], [-4.352, -0.714, -11.876], [-4.902, -7.294, -10.693], [-5.158, -4.574, -10.68], [-2.637, -5.467, -10.686], [-8.673, -5.907, -10.386], [-6.531, -2.3, -10.367], [-2.098, -2.154, -10.364], [-6.469, -12.513, -10.233], [-6.457, -9.536, -10.173], [-10.993, -9.367, -10.073], [-10.912, -12.39, -10.029], [-8.548, -13.04, -8.64], [-8.703, -8.778, -8.576], [-4.513, -12.995, -8.541], [-4.372, -8.719, -8.399], [-3.734, -4.434, -8.388], [-9.728, -4.368, -8.348], [-8.76, -6.571, -6.953], [-8.741, -2.161, -7.03], [-4.368, -6.544, -6.882], [-4.338, -2.14, -7.03], [-8.726, -10.932, -6.968], [-4.376, -10.911, -6.878], [-6.555, -10.925, -5.408], [-6.555, -6.555, -5.408], [-10.925, -10.925, -5.408], [-2.185, -6.555, -5.408], [-2.185, -2.185, -5.408], [-6.555, -2.185, -5.408], [-6.555, -8.74, -3.863], [-6.555, -4.37, -3.863], [-10.925, -8.74, -3.863], [-2.185, -4.37, -3.863], [-6.555, -13.11, -3.863], [-10.925, -13.11, -3.863], [0.0, 0.0, -2.318], [-4.37, -8.74, -2.318], [-4.37, 0.0, -2.318], [-8.74, -8.74, -2.318], [-8.74, -4.37, -2.318], [-4.37, -4.37, -2.318], [-4.37, -10.925, -0.772], [-4.37, -6.555, -0.772], [-8.74, -10.925, -0.772], [-8.74, -6.555, -0.772], [-8.74, -2.185, -0.772], [-4.37, -2.185, -0.772], [-6.555, -2.185, 0.772], [-10.925, -10.925, 0.772], [-2.185, -2.185, 0.772], [-6.555, -10.925, 0.772], [-6.555, -6.555, 0.772], [-10.925, -6.555, 0.772], [-10.925, -13.11, 2.318], [-10.925, -8.74, 2.318], [-6.555, -13.11, 2.318], [-6.555, -8.74, 2.318], [-6.555, -4.37, 2.318], [-2.185, -4.37, 2.318], [-4.37, -4.37, 3.863], [-4.37, 0.0, 3.863], [-8.74, -4.37, 3.863], [0.0, 0.0, 3.863], [-4.37, -8.74, 3.863], [-8.74, -8.74, 3.863], [-4.37, -2.185, 5.408], [-8.74, -10.925, 5.408], [-8.74, -2.185, 5.408], [-4.37, -10.925, 5.408], [-4.37, -6.555, 5.408], [-8.74, -6.555, 5.408], [-2.089, -6.484, 6.927], [-2.177, -2.161, 6.943], [-6.675, -6.537, 6.95], [-6.545, -2.176, 6.992], [-10.922, -10.958, 7.02], [-6.568, -10.948, 6.962], [-10.989, -8.631, 8.474], [-2.022, -4.33, 8.511], [-6.528, -0.058, 8.596], [-6.366, -4.386, 8.562], [-4.42, -6.658, 8.529], [-2.298, -0.018, 8.593], [-6.709, -8.76, 8.568], [-8.239, -2.654, 10.691], [-9.516, -10.656, 10.671], [-4.003, -10.67, 10.674], [-3.91, -0.279, 10.788], [-8.217, -7.879, 10.793], [-9.561, -5.466, 10.813], [-5.265, -2.684, 10.855], [-3.8, -5.382, 10.877], [-0.939, -0.138, 10.892], [-5.365, -7.987, 10.888], [-11.165, -8.06, 11.436], [-6.732, -5.337, 11.48], [-6.772, -0.1, 11.497], [-2.381, -2.791, 11.504], [-6.782, -10.614, 11.523], [-8.956, -4.082, 13.143], [-2.404, -0.144, 13.144], [-11.132, -10.625, 13.136], [-8.956, -9.309, 13.134], [-6.77, -7.994, 13.144], [-8.95, -11.946, 13.156], [-4.584, -1.459, 13.181], [-6.756, -2.749, 13.185], [-8.95, -6.688, 13.176], [-4.598, -9.3, 13.166], [-4.595, -4.048, 13.205], [-2.36, -5.394, 13.2], [-4.606, -11.953, 13.194], [-8.972, -1.429, 13.208], [-4.592, -6.715, 13.273], [-6.786, -10.623, 14.868], [-11.139, -8.022, 14.87], [-6.782, -5.364, 14.891], [-2.399, -2.767, 14.891], [-6.776, -0.129, 14.877], [-8.242, -2.757, 15.481], [-3.878, -0.144, 15.472], [-3.873, -10.627, 15.454], [-8.247, -7.996, 15.463], [-3.87, -5.375, 15.495], [-0.971, -0.142, 16.02], [-9.709, -10.626, 15.992], [-5.341, -8.002, 16.021], [-9.701, -5.378, 16.022], [-5.337, -2.756, 16.032], [-7.526, -1.451, 17.745], [-7.531, -11.941, 17.707], [-3.156, -9.31, 17.711], [-7.53, -6.681, 17.735], [-3.16, -4.067, 17.755], [-0.974, -2.76, 17.748], [-5.346, -0.14, 17.736], [-5.341, -10.624, 17.702], [-9.716, -7.995, 17.724], [-5.347, -5.37, 17.756], [-7.528, -4.066, 17.756], [-3.161, -1.456, 17.746], [-11.896, -11.94, 17.717], [-7.531, -9.31, 17.703], [-3.156, -6.686, 17.742], [-0.973, -0.154, 19.432], [-9.733, -10.625, 19.412], [-5.342, -7.981, 19.424], [-9.721, -5.369, 19.47], [-5.35, -2.76, 19.488], [-6.82, -5.378, 20.038], [-2.435, -2.763, 20.037], [-6.819, -0.138, 20.011], [-6.815, -10.626, 19.933], [-11.185, -7.985, 20.001], [-8.273, -2.761, 20.623], [-3.925, -0.16, 20.576], [-3.887, -10.626, 20.533], [-8.287, -7.984, 20.55], [-3.912, -5.361, 20.622]]}, "structure_relaxed_in_r2scan": {"lattice_angstrom": [[-8.74, 0.0, 0.0], [-4.37, -13.11, 0.0], [-2.474, -4.72, 37.165]], "species": ["W", "W", "W", "W", "W", "W", "W", "W", "W", "W", "W", "W", "W", "W", "W", "Zr", "Zr", "Zr", "Zr", "Zr", "Al", "W", "W", "W", "W", "Al", "Zr", "Zr", "Zr", "Zr", "Al", "Al", "Al", "Sb", "Sb", "Sb", "Al", "Sb", "Sb", "Sb", "Al", "Al", "Al", "Al", "Al", "Al", "Sb", "Sb", "Sb", "Sb", "Sb", "Sb", "Al", "Al", "Al", "Al", "Al", "Al", "Sb", "Sb", "Sb", "Sb", "Sb", "Sb", "Al", "Al", "Al", "Al", "Al", "Al", "Sb", "Sb", "Sb", "Sb", "Sb", "Sb", "Al", "Al", "Al", "Al", "Al", "Al", "Sb", "Sb", "Sb", "Sb", "Sb", "Sb", "Al", "Al", "Al", "Al", "Al", "Al", "Sb", "Sb", "Sb", "Sb", "Sb", "Sb", "Al", "Al", "Al", "Al", "Al", "Al", "Sb", "Sb", "Sb", "Sb", "Zr", "Sb", "Sb", "Sb", "Sb", "Sb", "Al", "Al", "Al", "Al", "Sb", "Al", "Al", "Zr", "Zr", "Zr", "Zr", "Zr", "W", "W", "W", "W", "W", "W", "W", "W", "W", "W", "W", "W", "W", "W", "W", "Zr", "Zr", "Zr", "Zr", "Zr", "W", "W", "W", "W", "W", "Zr", "Zr", "Zr", "Zr", "Zr", "W", "W", "W", "W", "W", "W", "W", "W", "W", "W", "W", "W", "W", "W", "W", "Zr", "Zr", "Zr", "Zr", "Zr", "W", "W", "W", "W", "W", "Zr", "Zr", "Zr", "Zr", "Zr"], "cartesian_positions_angstrom": [[-3.591, -4.59, -14.961], [-3.59, -7.236, -14.966], [-5.795, -5.916, -14.925], [-7.973, -4.607, -14.853], [-1.414, -3.283, -14.842], [-7.969, -1.974, -14.799], [-3.604, -9.846, -14.808], [-7.956, -7.235, -14.818], [-10.155, -8.542, -14.832], [-12.341, -12.459, -14.742], [-3.591, -1.962, -14.808], [-5.789, -0.662, -14.772], [-7.968, -12.468, -14.748], [-7.972, -9.845, -14.756], [-5.788, -11.15, -14.732], [-10.147, -5.923, -13.272], [-5.783, -3.331, -13.24], [-5.774, -8.511, -13.166], [-10.163, -11.13, -13.107], [-1.409, -0.654, -13.077], [-4.262, -5.922, -12.729], [-3.004, -3.449, -12.588], [-2.895, -8.405, -12.568], [-7.322, -0.644, -12.456], [-7.026, -5.923, -12.524], [-7.32, -11.184, -12.461], [-8.738, -3.366, -12.108], [-4.335, -11.111, -11.943], [-8.748, -8.451, -11.991], [-4.363, -0.725, -11.904], [-4.669, -7.391, -10.666], [-5.214, -4.661, -10.653], [-2.589, -5.235, -10.64], [-8.709, -5.939, -10.423], [-6.51, -2.343, -10.385], [-2.097, -2.181, -10.39], [-6.485, -12.524, -10.246], [-6.414, -9.479, -10.194], [-11.045, -9.384, -10.102], [-10.89, -12.366, -10.087], [-8.553, -13.026, -8.661], [-8.71, -8.743, -8.664], [-4.505, -12.971, -8.618], [-4.355, -8.703, -8.344], [-3.782, -4.395, -8.376], [-9.715, -4.388, -8.33], [-8.76, -6.584, -6.951], [-8.748, -2.149, -7.054], [-4.366, -6.508, -6.852], [-4.347, -2.114, -7.016], [-8.725, -10.895, -6.994], [-4.371, -10.927, -6.887], [-6.555, -10.925, -5.408], [-6.555, -6.555, -5.408], [-10.925, -10.925, -5.408], [-2.185, -6.555, -5.408], [-2.185, -2.185, -5.408], [-6.555, -2.185, -5.408], [-6.555, -8.74, -3.863], [-6.555, -4.37, -3.863], [-10.925, -8.74, -3.863], [-2.185, -4.37, -3.863], [-6.555, -13.11, -3.863], [-10.925, -13.11, -3.863], [0.0, 0.0, -2.318], [-4.37, -8.74, -2.318], [-4.37, 0.0, -2.318], [-8.74, -8.74, -2.318], [-8.74, -4.37, -2.318], [-4.37, -4.37, -2.318], [-4.37, -10.925, -0.772], [-4.37, -6.555, -0.772], [-8.74, -10.925, -0.772], [-8.74, -6.555, -0.772], [-8.74, -2.185, -0.772], [-4.37, -2.185, -0.772], [-6.555, -2.185, 0.772], [-10.925, -10.925, 0.772], [-2.185, -2.185, 0.772], [-6.555, -10.925, 0.772], [-6.555, -6.555, 0.772], [-10.925, -6.555, 0.772], [-10.925, -13.11, 2.318], [-10.925, -8.74, 2.318], [-6.555, -13.11, 2.318], [-6.555, -8.74, 2.318], [-6.555, -4.37, 2.318], [-2.185, -4.37, 2.318], [-4.37, -4.37, 3.863], [-4.37, 0.0, 3.863], [-8.74, -4.37, 3.863], [0.0, 0.0, 3.863], [-4.37, -8.74, 3.863], [-8.74, -8.74, 3.863], [-4.37, -2.185, 5.408], [-8.74, -10.925, 5.408], [-8.74, -2.185, 5.408], [-4.37, -10.925, 5.408], [-4.37, -6.555, 5.408], [-8.74, -6.555, 5.408], [-2.109, -6.469, 6.905], [-2.187, -2.17, 6.962], [-6.656, -6.536, 6.928], [-6.549, -2.213, 6.992], [-10.914, -10.957, 7.007], [-6.577, -10.914, 6.984], [-11.074, -8.667, 8.463], [-2.124, -4.332, 8.547], [-6.569, -0.06, 8.591], [-6.398, -4.382, 8.602], [-4.42, -6.681, 8.556], [-2.317, -0.005, 8.585], [-6.707, -8.74, 8.614], [-8.243, -2.614, 10.67], [-9.539, -10.66, 10.657], [-3.982, -10.693, 10.649], [-3.875, -0.244, 10.796], [-8.192, -7.895, 10.801], [-9.579, -5.458, 10.812], [-5.298, -2.687, 10.852], [-3.819, -5.448, 10.904], [-0.958, -0.142, 10.889], [-5.35, -7.959, 10.906], [-11.158, -8.021, 11.444], [-6.721, -5.344, 11.487], [-6.754, -0.114, 11.492], [-2.378, -2.794, 11.49], [-6.768, -10.604, 11.477], [-8.966, -4.077, 13.132], [-2.395, -0.134, 13.149], [-11.139, -10.627, 13.162], [-8.951, -9.316, 13.123], [-6.759, -7.998, 13.151], [-8.956, -11.935, 13.147], [-4.578, -1.458, 13.153], [-6.763, -2.755, 13.184], [-8.952, -6.692, 13.158], [-4.584, -9.304, 13.145], [-4.594, -4.047, 13.19], [-2.365, -5.388, 13.194], [-4.601, -11.938, 13.17], [-8.971, -1.439, 13.202], [-4.59, -6.709, 13.297], [-6.788, -10.621, 14.839], [-11.132, -8.018, 14.852], [-6.781, -5.363, 14.867], [-2.407, -2.772, 14.856], [-6.769, -0.135, 14.848], [-8.235, -2.759, 15.468], [-3.877, -0.145, 15.447], [-3.87, -10.631, 15.449], [-8.244, -7.991, 15.444], [-3.864, -5.368, 15.501], [-0.961, -0.144, 16.006], [-9.695, -10.626, 15.988], [-5.329, -7.996, 16.023], [-9.695, -5.383, 16.019], [-5.328, -2.755, 16.028], [-7.516, -1.449, 17.755], [-7.517, -11.944, 17.715], [-3.142, -9.313, 17.727], [-7.521, -6.685, 17.742], [-3.146, -4.068, 17.771], [-0.961, -2.763, 17.76], [-5.33, -0.143, 17.743], [-5.33, -10.624, 17.716], [-9.701, -8.002, 17.739], [-5.337, -5.375, 17.778], [-7.515, -4.068, 17.763], [-3.145, -1.455, 17.747], [-11.886, -11.942, 17.728], [-7.52, -9.31, 17.714], [-3.146, -6.691, 17.762], [-0.963, -0.157, 19.448], [-9.713, -10.63, 19.44], [-5.334, -7.986, 19.449], [-9.706, -5.374, 19.496], [-5.334, -2.762, 19.508], [-6.799, -5.38, 20.061], [-2.412, -2.774, 20.066], [-6.8, -0.146, 20.04], [-6.793, -10.626, 19.966], [-11.166, -7.992, 20.028], [-8.249, -2.771, 20.66], [-3.896, -0.163, 20.616], [-3.868, -10.634, 20.563], [-8.258, -7.988, 20.593], [-3.887, -5.36, 20.665]]}}], "notes_on_the_results": {"notes": ["in cell 1 the two interfaces together are rich in the semiconductor's anions, as the search could choose among a face's endings and add atoms; a real contact with fewer to draw on could have another barrier", "in all of its cells the two crystals have mixed, so the interface isn't abrupt: the barrier there is that of the mixed layer found, and not of the contact's own crystal and face, and the interface energy includes the heat of that reaction, as far as this thin cell and short search let it go", "the search could add or remove atoms at the chemical potentials given, as if from a reservoir, and the interface energy includes what that gained; had the two crystals been their only source, with pure elements left over, the same cells would give 0.86 J/m², or less if those elements reacted in turn"]}, "run_times": ["structure search with the learned potential PET-MAD, 2 runs (187 to 188 atoms): 891 to 901 s each on 16 vCPUs (Intel Xeon).", "r²SCAN relaxation in our DFT code, 2 runs (187 to 188 atoms): 115 to 221 s each on 60 vCPUs (AMD EPYC, Intel Xeon).", "r²SCAN single point in our DFT code (187 atoms): 420 s on 60 vCPUs (Intel Xeon).", "r²SCAN single point in our DFT code (188 atoms): 142 s on 60 vCPUs (AMD EPYC)."]}